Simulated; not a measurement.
{"formula": "Ta6RhSn", "space_group": "Pm-3", "property": "Mössbauer parameters", "of": {"nucleus": "119Sn"}, "method": {"name": "r²SCAN", "program": "dft", "known_error": "In our tests its isomer shifts missed 27 measured ones by 0.12 mm/s on average, and its splittings were typically a quarter off, and too large for tin(II)."}, "notes": ["The parameters are for atoms at rest. Velocities are for the γ ray of 23.87 keV.", "The isomer shift is against CaSnO₃ or SnO₂, from the density at the nucleus by a straight line that is fitted to the measured shifts of 27 sites. How well it ranks similar crystals hasn't been tested.", "The values leave out spin–orbit coupling."], "values": {"sites": {"Sn": {"isomer_shift_mm_per_s": 1.33, "quadrupole_splitting_mm_per_s": 0}}}, "structure": {"cell": {"a": 5.219}, "sites": [["Ta", "6f", 0.2456, 0, 0.5], ["Rh", "1a", 0, 0, 0], ["Sn", "1b", 0.5, 0.5, 0.5]], "relaxed_in": "r²SCAN", "starting_structure": "a calculated one from the Open Quantum Materials Database"}, "ground_state": {"method": "r²SCAN", "program": "dft", "energy_above_hull_meV_per_atom": 77, "magnetic_order": "none"}, "notes_on_the_results": {"notes": ["By Löwdin's projections, Sn's valence shell holds 1.22 s and 3.09 p electrons. These counts move charge from anions to cations, so they compare only between sites with like neighbours, and to about 0.03 electron. In a few test crystals an s electron was worth about +3.6 mm/s of shift, and a p electron −0.4."]}, "run_times": {"this_property": ["r²SCAN single point with electric field gradients (8 atoms, 2,662 k-points): 8 s on 16 vCPUs (AMD EPYC).", "r²SCAN single point with electric field gradients (8 atoms, 1,372 k-points): 18 s on 4 vCPUs (Intel Xeon).", "r²SCAN single point (8 atoms, 686 k-points): 16 s on 4 vCPUs (Intel Xeon).", "Together these used 4.4 vCPU-minutes."]}}